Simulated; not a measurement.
{"formula": "Li4FeTeO6", "space_group": "C2", "property": "orbital make-up of the electronic states", "method": {"name": "r²SCAN+U (U = 2.5 eV on Fe), with Löwdin's projections of the states", "program": "our DFT code", "known_error": "In our tests on eleven compounds of Cr to Ni, VASP's U, which acts on other orbitals than our DFT code's, gave the d states 1 to 9 points more of the valence edge, in one made the lowest empty state another band's, and moved the d states' centre up by up to 0.4 eV and the anion's p down by up to 0.6 in the five where those were compared, while another choice of orbitals often changes a share by 10 to 60% of itself."}, "notes": ["Our DFT code projects the states on free atoms' orbitals, made orthogonal by Löwdin's method, and our own script averages over energy, so counts and shares are approximate.", "A shell's centre is the mean energy of the middle 80% of its filled states, over all its element's atoms, and its marks are the means around their 10% and 90% points. Its count includes its share of the bonds, so a formally empty shell has one too.", "What a shell has below the lowest energy that is counted, as in the 2s bands of N, O and F, is left out, so its count can be short.", "Energies are from the valence-band top, and states are counted down to −12 eV, or −17 for Te 5s. A shell may have gaps between its marks, so its centre is a mean and needn't be a level. Weight in a distant band can pull a mark far out, and the centre too.", "The U lowers the filled states of the shell that it acts on and raises the empty ones, so these figures depend on its size.", "The shares of the highest filled and the lowest empty state are means over any states that are degenerate with them. Those within 0.3 eV can differ, since a flatter band nearby can outweigh that state.", "These states are calculated without spin–orbit coupling, which would split Te 5p.", "The remaining notes are on the crystal's structure and ground state.", "In our tests on oxides, the gap in r²SCAN with a U missed measured ones by 0.5 eV on average, and was about as often too wide as too narrow.", "r²SCAN+U can choose the wrong magnetic order, or give one to a crystal that really has none."], "caution": "Some of these results are doubtful; see the notes after them.", "values": {"filled_shells": {"Fe 3d": {"electrons_per_atom": 6.2, "centre_eV": -3.4, "lower_mark_eV": -6.1, "upper_mark_eV": -0.3}, "Te 5s": {"electrons_per_atom": 0.7, "centre_eV": -10.85, "lower_mark_eV": -11.0, "upper_mark_eV": -10.4}, "Te 5p": {"electrons_per_atom": 1.3, "centre_eV": -7.1, "lower_mark_eV": -7.5, "upper_mark_eV": -5.7}, "O 2p": {"electrons_per_atom": 5.2, "centre_eV": -4.17, "lower_mark_eV": -7.0, "upper_mark_eV": -2.4}}, "shares_within_0.3_eV_of_the_valence_band_top_percent": {"Fe 3d": 88, "O 2p": 10, "Te 5s": 1, "the rest": 1}, "shares_within_0.3_eV_of_the_conduction_band_bottom_percent": {"O 2p": 35, "Te 5s": 19, "Fe 3d": 4, "the rest": 42}, "shares_of_the_highest_filled_state_percent": {"Fe 3d": 87, "O 2p": 12, "the rest": 1}, "shares_of_the_lowest_empty_state_percent": {"O 2p": 32, "Te 5s": 18, "Fe 3d": 1, "the rest": 49}, "other_spins_edge_below_the_valence_band_top_eV": 0.96, "other_spins_edge_above_the_conduction_band_bottom_eV": 0.11, "top_and_bottom_have_opposite_spins": true}, "structure": {"cell": {"a": 5.258, "b": 8.999, "c": 5.153, "beta": 111.04}, "sites": [["Li", "2a", 0, 0, 0], ["Li", "2a", 0, 0.3272, 0], ["Li", "2a", 0, 0.6628, 0], ["Li", "2b", 0, 0.1625, 0.5], ["Fe", "2b", 0, 0.4949, 0.5], ["Te", "2b", 0, 0.8308, 0.5], ["O", "4c", 0.2278, 0.8305, 0.278], ["O", "4c", 0.2258, 0.6768, 0.7358], ["O", "4c", 0.2309, 0.9808, 0.7383]], "relaxed_in": "r²SCAN+U (U = 2.5 eV on Fe)", "starting_structure": "a calculated one from the Open Quantum Materials Database"}, "ground_state": {"method": "r²SCAN+U", "program": "our DFT code", "energy_above_hull_meV_per_atom": 31, "magnetic_order": "ferromagnetic", "kind_of_order_is_decided_in_this_method": false}, "notes_on_the_results": {"notes": ["The rest of the states lies in shells that aren't named, such as most elements' outer s, or in no orbital, as between the atoms. At the conduction-band bottom it is so large that the named shells are a poor description. Most metals' empty p shells aren't projected on, so their neighbours' counts and shares take in part of that weight.", "The remaining notes are on the crystal's structure and ground state.", "The magnetic order is undecided, since the lowest states are too close to rank with confidence.", "The gap depends on the order: in r²SCAN+U and on the same k-points, another state, with opposed spins and no net moment, has a gap that is 0.10 eV wider.", "The electrons with a U may settle in several states, and this is the lowest that a search found in this cell."]}, "run_times": {"this_property": ["Our DFT code, r²SCAN+U single point with density of states (12 atoms, 180 k-points, 2,028-point k-mesh for the density of states, spin-polarised): 38 s on 16 vCPUs (AMD EPYC)."]}}